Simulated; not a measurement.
{"formula": "V", "space_group": "Im-3m", "property": "sound speeds, the Debye temperature, and rough estimates of the thermal conductivity", "method": {"name": "Christoffel's equation for sound, starting from the crystal as relaxed in MS2", "program": "VASP 6.6.1", "run_in": "MS2", "by_quantity": ["Debye temperature, longitudinal speed of sound, transverse speed of sound: MS2, from the elastic constants"], "in_general": "The elastic constants, from strained cells in the ground state's own method, give the speeds and the Debye temperature. Cahill's model gives the conductivity of a glass, and Slack's formula a rough one for the crystal, with no scattering calculated and the anharmonicity guessed from Poisson's ratio. In our test on 51 measured crystals, with r²SCAN's elastic constants, Slack's was typically off by a factor of 2.6, either way. The ground state's own program gives the stresses. Our own scripts fit the elastic constants to them, and apply the published formulas."}, "values": {"longitudinal_sound_speed_of_a_polycrystal_in_km/s": 5.79, "shear_sound_speed_of_a_polycrystal_in_km/s": 1.5, "Debye_mean_of_the_sound_speeds_in_km/s": 1.31, "highest_sound_speed_in_any_direction_in_km/s": 6.49, "lowest_sound_speed_in_any_direction_in_km/s": 0.68, "acoustic_impedance_of_a_polycrystal_in_MRayl": 37.2, "Debye_temperature_from_the_elastic_constants_in_K": 165, "least_lattice_thermal_conductivity_at_300_K_by_Cahill's_model_in_W/(m_K)": 0.75, "lattice_thermal_conductivity_at_300_K_by_Slack's_formula_in_W/(m_K)": null}, "structure": {"cell": {"a": 2.977}, "sites": [["V", "2a", 0, 0, 0]], "relaxed_in": "MS2", "starting_structure": "a measured one from the Crystallography Open Database"}, "notes_on_the_results": {"notes": ["Sound, from the elastic constants by VASP's MS2: in a polycrystal 5.79 km/s lengthwise and 1.50 in shear, from a bulk modulus of 196 GPa, a shear modulus of 14.4 GPa and a density of 6.41 g/cm³. Its acoustic impedance is 37.2 MRayl.", "The three waves' speeds in km/s are 6.49, 0.68 and 0.68 along a. Over all directions they range from 0.68 to 6.49.", "Debye temperature: 165 K, from a mean speed of 1.31 km/s, which is over the single crystal's directions and weights the slowest waves most.", "Cahill's model gives 0.75 W/(m K) at 300 K for the conductivity that its lattice would have as a glass, which is roughly the least that it could have.", "In MS2 it is a metal, whose electrons carry and scatter heat, so Slack's estimate is left out."]}, "run_times": {"this_calculation": ["The learned potential PET-OMat, finite-difference Hessian to precondition DFT's relaxation, 2 runs (1 atom): 1 to 2 s each on 4 vCPUs (AMD EPYC).", "VASP, MS2 relaxation in a fixed cell for the elastic constants, 2 runs (1 atom, 32×32×32 k-mesh, 1 step): 2.9 to 3.4 min each on 16 vCPUs (AMD EPYC).", "Together these used 1.7 vCPU-hours."]}}